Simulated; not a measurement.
{"formula": "Ca3Th2ZrP6", "space_group": "C2/m", "property": "refractive index and optical absorption", "method": {"name": "r²SCAN by independent particles, moved to HSE06's gap, without excitons, local fields, phonons or spin–orbit coupling", "program": "dft", "known_error": "In our tests on 54 crystals with direct gaps over 1.2 eV, it missed the refractive index measured below the gap by 3% on average, while Abbe numbers were about a quarter too high, and absorption near the edge was often only half the measured."}, "notes": ["Coordinates of k are in the reciprocal axes of the conventional cell."], "caution": "Some of these results are doubtful; see the notes after them.", "values": {"refractive_index_at_long_wavelengths": 3.58, "electronic_permittivity": 12.8, "refractive_index_at_589_nm": 3.81, "refractive_index_at_589_nm_by_polarisation": {"nearly perpendicular to the ab plane": 3.26, "along b": 4.0, "at 6° from a": 4.11}, "birefringence_at_long_wavelengths": 0.313, "birefringence_at_589_nm": 0.85, "abbe_number": null, "onset_of_direct_absorption_at_1_per_μm_eV": 1.08, "onset_above_band_gap_eV": 0.63, "onset_of_direct_absorption_at_10_per_μm_eV": 1.33, "direct_absorption_at_589_nm_per_μm": 36, "efficiency_of_an_ideal_solar_cell_0.5_μm_thick_by_direct_absorption_percent": 7.7}, "structure": {"cell": {"a": 7.09, "b": 12.283, "c": 7.102, "beta": 109.5}, "sites": [["Ca", "2a", 0, 0, 0], ["Ca", "4g", 0, 0.3321, 0], ["Th", "4h", 0, 0.1665, 0.5], ["Zr", "2d", 0, 0.5, 0.5], ["P", "4i", 0.2605, 0, 0.7324], ["P", "8j", 0.2367, 0.3411, 0.7336]], "relaxed_in": "r²SCAN", "starting_structure": "a calculated one from the Alexandria database"}, "ground_state": {"method": "r²SCAN", "program": "dft", "energy_above_hull_meV_per_atom": 25, "magnetic_order": "none"}, "notes_on_the_results": {"notes": ["Every transition is moved up by 0.28 eV, which makes the least direct gap 1.08 eV, as in HSE06. The band gap in HSE06 is 0.45 eV, and without phonons nothing is absorbed between the two.", "The transition across r²SCAN's least direct gap, at the zone-boundary point k = (0.5, 0.5, −0.5), is allowed: its Kane energy 2|p|²/m is 1.42 eV, as a mean over polarisations.", "Some polarisation reaches 1 per μm at 1.08 eV, and at 1.19 eV all of them do, a spread of 0.11 eV. The first polarisation lies along a and the last perpendicular to the ab plane, 89° apart.", "Up to 8 eV, the mean ε₂, smoothed by 0.1 eV, has peaks of 12 at 2.2 eV and 10 at 3.7 eV.", "Light of 589 nm lies above the direct gap, so the index there is the real part of a complex one, which we haven't tested and which can change fast with the wavelength. The mean index doesn't rise from 656 nm to 486, where it is 3.87 and 3.16, so it has no Abbe number.", "Sunlight (AM1.5G) offers 66.8 mA/cm² above the band gap of 0.45 eV, of which a film 500 nm thick on a mirror, with no reflection at its front, absorbs 44.4 by direct transitions. With only the radiative loss of a perfect absorber with that gap, a film's efficiency would be 7.7%. With so indirect a gap a real film also absorbs with a phonon's help, as silicon does, and could be far more efficient.", "Spin–orbit coupling, which is left out, narrows the least direct gap by 0.11 eV, and may move the onsets by as much.", "The onsets share the error of HSE06's gap. In our tests on 27 semiconductors to which it gave under 1 eV, HSE06 missed the measured gap by 0.2 eV on average.", "The remaining notes are on the crystal's structure and ground state.", "In r²SCAN, a gap as narrow as this crystal's is often half the real one, or less."]}, "run_times": {"this_property": ["HSE06 single point with band energies (12 atoms, 4×4×4 k-mesh, bands at 3 k-points): 36 s on 16 vCPUs (Intel Xeon).", "r²SCAN single point with independent-particle optics (12 atoms, 5×5×5 k-mesh, 146 bands, k·p interpolation between the k-points): 2.4 min on 4 vCPUs (Intel Xeon).", "r²SCAN single point with independent-particle optics (12 atoms, 5×5×5 k-mesh, 1 k-point for the optics, 63 empty bands): 66 s on 4 vCPUs (Intel Xeon).", "Together these used 24 vCPU-minutes."]}}